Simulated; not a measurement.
{"formula": "Ba8Ca", "space_group": "I4/mmm", "property": "magnetic ground state among collinear orders", "method": {"name": "r²SCAN", "program": "dft", "known_error": "On metals with no moment on V to Ni or in an f shell in our tests, it told rightly whether a magnet has a net moment or is an antiferromagnet in 4 of 7, gave moments to 7 of 18 that have no magnetic order, and made weak magnets' moments several times too large. Its competing phases and elements may have used any of our builds. Put on one zero, their energies agreed within 0.13 meV per atom in nine of ten, but about one magnetic run in fifty ended in another state."}, "notes": ["The moments are spins alone, and a site's is that within a sphere whose radius is about 0.4 of its atom's shortest bond.", "A label such as Ba1 counts that element's sites, in the structure's order.", "The polarisation is averaged over about 0.1 eV."], "caution": "Some of these results are doubtful; see the notes after them.", "values": {"magnetic_order": "ferromagnetic", "kind_of_order_is_decided_in_this_method": false, "net_moment_μB_per_formula_unit": 0.16, "magnetisation_T": 0.003, "site_moments_μB": {"Ba1": 0.05, "Ba2": 0.07}, "spin_polarisation_at_fermi_level_percent": 60, "list_of_orders": [{"order": "weak moments", "energy_meV_per_magnetic_atom": 0}, {"order": "spins opposed in all of the Ba2–Ba2 pairs at 6.22 Å (0.2 μB on Ba)", "energy_meV_per_magnetic_atom": 20}, {"order": "no moments", "energy_meV_per_magnetic_atom": 30}]}, "structure": {"cell": {"a": 13.39, "c": 6.421}, "sites": [["Ba", "8h", 0.3367, 0.3367, 0], ["Ba", "8i", 0.3283, 0, 0], ["Ca", "2a", 0, 0, 0]], "relaxed_in": "r²SCAN", "starting_structure": "a calculated one from the Alexandria database"}, "ground_state": {"method": "r²SCAN", "program": "dft", "energy_above_hull_meV_per_atom": 14}, "notes_on_the_results": {"notes": ["By their coarse meshes of k-points, the list's energies can be several meV off.", "The magnetic order is undecided, since a rougher run with opposed spins, which are slight within the atomic spheres, ended near or below parallel spins and wasn't followed up. The values are for the lowest of the other states. DFT often gives a metal weak moments that the real one lacks, so this one's may not be real.", "No state is clearly lower than this one, of those found from nine collinear starts. The list's distances and energies, per Ba, are from rougher runs with fewer k-points, on the structure relaxed from parallel spins. With the two compared states relaxed and with the full k-points, the best other state (spins opposed in all of the pairs at 6.22 Å) lies 18.6 meV per Ba higher. One rougher run, whose opposed spins are slight within the atomic spheres, ended 0.9 meV per Ba below parallel spins, and isn't counted among the other states. So parallel spins may lead by less or not at all."]}}